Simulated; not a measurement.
{"series": "Capture at the levels of S_N–v_Al in wurtzite AlN", "what_changes": "the charge", "about": "These values are gathered from the members' own records, and the series may have further members that aren't given here. A pair of members is compared in the methods that have both. The methods disagree on it if two put it in opposite orders, each by more than any stated margin, and it's otherwise too close to tell if one is within that margin. Signs are counted likewise. A percentage is null where the mean size is within the margin. Agreement between methods doesn't show that they're right.", "quantities": [{"quantity": "the level above the valence band, in eV", "methods_and_checks": ["DFT, in supercells of 120 to 224 sites, with the screened hybrid HSE06, r²SCAN with 1/ε∞ of exact exchange (DD-r²SCAN), the middle-range hybrid HISS and plain r²SCAN. Each has its own band edges and its own curves, along the line between the two charges' minima. A small v is a vacancy. HSE06's levels passed their lab check, missing 55 measured ones, mostly in Si, Ge and GaN, by 0.13 eV on average (10% of the gap), while HISS's and r²SCAN's failed it. HSE06's differences within a host missed by 0.14 eV, nearly their own mean size, its only three in oxides were about 0.4 eV too shallow, and no gate oxide or silicon nitride was checked."], "members": [{"member": "(+1/0)", "note": "Its own record has further notes.", "HSE06": 1.58, "DD-r²SCAN": 2.15, "HISS": 2.08, "r²SCAN": 1.07}, {"member": "(0/-1)", "note": "Its own record has further notes.", "HSE06": 2.04, "DD-r²SCAN": 2.62, "HISS": 2.57, "r²SCAN": 1.53}, {"member": "(-1/-2)", "note": "Its own record has further notes.", "HSE06": 2.47, "DD-r²SCAN": 3.05, "HISS": 3.0, "r²SCAN": 1.96}], "agreement": {"margin": 0.03, "all methods": {"on_each_member's_sign": {"agree": 3, "disagree": 0}, "on_each_pair's_order": {"agree": 3, "disagree": 0}}, "DD-r²SCAN against HSE06": {"on_each_member's_sign": {"agree": 3, "disagree": 0}, "on_each_pair's_order": {"agree": 3, "disagree": 0}, "mean_difference": 0.577, "mean_absolute_difference_as_percent_of_the_mean_size": 28.4, "mean_absolute_difference_in_changes_between_members_as_percent_of_their_mean_size": 1.1}, "HISS against HSE06": {"on_each_member's_sign": {"agree": 3, "disagree": 0}, "on_each_pair's_order": {"agree": 3, "disagree": 0}, "mean_difference": 0.52, "mean_absolute_difference_as_percent_of_the_mean_size": 25.6, "mean_absolute_difference_in_changes_between_members_as_percent_of_their_mean_size": 3.4}, "r²SCAN against HSE06": {"on_each_member's_sign": {"agree": 3, "disagree": 0}, "on_each_pair's_order": {"agree": 3, "disagree": 0}, "mean_difference": -0.51, "mean_absolute_difference_as_percent_of_the_mean_size": 25.1, "mean_absolute_difference_in_changes_between_members_as_percent_of_their_mean_size": 0.0}}}, {"quantity": "the mean of the two charges' relaxation energies, in eV", "methods_and_checks": ["DFT, in supercells of 120 to 224 sites, with the screened hybrid HSE06, r²SCAN with 1/ε∞ of exact exchange (DD-r²SCAN), the middle-range hybrid HISS and plain r²SCAN. Each has its own band edges and its own curves, along the line between the two charges' minima. A small v is a vacancy. These missed their lab check: 20 in HSE06, mostly in GaN, were too large by 0.17 eV on average (53% of their mean), as an offset and not a factor, though changes within a host were good to 28%."], "members": [{"member": "(+1/0)", "note": "Its own record has further notes.", "HSE06": 0.75, "DD-r²SCAN": 0.84, "HISS": 0.89, "r²SCAN": 0.6}, {"member": "(0/-1)", "note": "Its own record has further notes.", "HSE06": 0.75, "DD-r²SCAN": 0.84, "HISS": 0.88, "r²SCAN": 0.57}, {"member": "(-1/-2)", "note": "Its own record has further notes.", "HSE06": 0.77, "DD-r²SCAN": 0.85, "HISS": 0.89, "r²SCAN": 0.65}], "agreement": {"margin": 0.03, "all methods": {"on_each_member's_sign": {"agree": 3, "disagree": 0}, "on_each_pair's_order": {"agree": 0, "disagree": 0, "too_close_to_tell": 3}}, "DD-r²SCAN against HSE06": {"on_each_member's_sign": {"agree": 3, "disagree": 0}, "on_each_pair's_order": {"agree": 0, "disagree": 0, "too_close_to_tell": 3}, "mean_difference": 0.0867, "mean_absolute_difference_as_percent_of_the_mean_size": 11.5, "mean_absolute_difference_in_changes_between_members_as_percent_of_their_mean_size": null}, "HISS against HSE06": {"on_each_member's_sign": {"agree": 3, "disagree": 0}, "on_each_pair's_order": {"agree": 0, "disagree": 0, "too_close_to_tell": 3}, "mean_difference": 0.13, "mean_absolute_difference_as_percent_of_the_mean_size": 17.2, "mean_absolute_difference_in_changes_between_members_as_percent_of_their_mean_size": null}, "r²SCAN against HSE06": {"on_each_member's_sign": {"agree": 3, "disagree": 0}, "on_each_pair's_order": {"agree": 0, "disagree": 0, "too_close_to_tell": 3}, "mean_difference": -0.15, "mean_absolute_difference_as_percent_of_the_mean_size": 19.8, "mean_absolute_difference_in_changes_between_members_as_percent_of_their_mean_size": null}}}, {"quantity": "the classical barrier to capturing an electron, in eV, where the level is in the gap and the curves give one under 2.5", "methods_and_checks": ["DFT, in supercells of 120 to 224 sites, with the screened hybrid HSE06, r²SCAN with 1/ε∞ of exact exchange (DD-r²SCAN), the middle-range hybrid HISS and plain r²SCAN. Each has its own band edges and its own curves, along the line between the two charges' minima. A small v is a vacancy. These missed their lab check: half of 16 in HSE06 were 0.12 to 2.3 eV where the measured activation energy is under 0.09, so a high one doesn't show that the real capture is slow."], "members": [{"member": "(+1/0)", "note": "Its own record has further notes. HSE06's is over 2.5."}, {"member": "(0/-1)", "note": "Its own record has further notes. HSE06's rests on an extended curve."}, {"member": "(-1/-2)", "note": "Its own record has further notes."}]}, {"quantity": "the classical barrier to capturing a hole, in eV, where the level is in the gap and the curves give one under 2.5", "methods_and_checks": ["DFT, in supercells of 120 to 224 sites, with the screened hybrid HSE06, r²SCAN with 1/ε∞ of exact exchange (DD-r²SCAN), the middle-range hybrid HISS and plain r²SCAN. Each has its own band edges and its own curves, along the line between the two charges' minima. A small v is a vacancy. These missed their lab check: half of 16 in HSE06 were 0.12 to 2.3 eV where the measured activation energy is under 0.09, so a high one doesn't show that the real capture is slow."], "members": [{"member": "(+1/0)", "note": "Its own record has further notes. r²SCAN's rests on an extended curve.", "r²SCAN": 0.06}, {"member": "(0/-1)", "note": "Its own record has further notes. HSE06's, DD-r²SCAN's and HISS's rest on an extended curve."}, {"member": "(-1/-2)", "note": "Its own record has further notes. HSE06's is 1.0 to 1.9, by where the extension begins. DD-r²SCAN's, HISS's and r²SCAN's rest on an extended curve. In HSE06 the range of the hole's barrier includes an extension from a point at which two orbitals seem to mix, which tends to be too high."}]}]}